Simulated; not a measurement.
{"fragment": "BH2Cl", "formula": "BH2Cl", "face": "Mo(111)", "about": "Part of a network of reactions for the thermal atomic layer deposition of Mo on itself. The slab was cut from the crystal at rev-vdW-DF2's lattice (a = 3.149 Å), and is 9.7 Å thick, with its lowest 50% of atoms held. In rev-vdW-DF2 its surface energy is 8% above that of the lowest face that was tried, (110). In rev-vdW-DF2's tests of this slab with Cl, CO and an adatom, a finer k-mesh than the energies' moved an energy of adsorption by up to 0.03 eV (1.5%), a wider cell (where the site was the same) by 0.010 eV (0.6%), and more held layers by 0.06 eV (3.7%), where the percentages are of those energies' mean size.", "method": "Plane-wave PAW DFT. rev-vdW-DF2 made the structures and vibrations, from starts that learned potentials proposed, and r²SCAN+rVV10, optB88-vdW and RPBE are single points on those structures. optB88-vdW is close kin to rev-vdW-DF2, so their agreement shows little, and RPBE has no dispersion, so it binds large fragments too weakly. A star marks what is adsorbed. Each fragment is alone in its cell on a clean face, where a film that grows is crowded and rough. Energies are electronic, with no zero-point energy unless they say so. The slab is Mo84, with its lowest 42 atoms held, in a cell of 1.20 nm² by 25 Å, with a dipole correction. Its k-mesh is 2×2 shifted for structures and 3×3 shifted for energies, which are extrapolated from a Gaussian smearing of 0.2 eV. Each energy had a search for lower electronic states. rev-vdW-DF2's also tested for a magnet, and the other methods have spin only where it found one. Free molecules and solids were relaxed in rev-vdW-DF2 too, in cells and meshes of their own, and each method has one cutoff for them and the slab. Atoms count as bonded within 1.22 times the sum of their covalent radii plus 0.1 Å, and hollows of different stacking aren't told apart. Wavenumbers are with the slab held still, so by the reduced mass the stretch of a bond to one of its atoms is too low, by up to about half where that atom is much the lighter.", "search": "The learned potential PET-MAD relaxed 40 starts, which were made by docking it at random sites. It then tried 16 changes to the lowest. Another learned potential relaxed 96 more starts. DFT relaxed 4 of the proposed structures.", "known_errors": ["Against 9 binding energies of H, O and small molecules on Ru, Rh and Ir, derived from measurements, the mean absolute error was 0.33 eV (29% of the mean size) in rev-vdW-DF2, 0.49 (43%) in r²SCAN+rVV10, 0.33 (29%) in optB88-vdW and 0.29 (25%) in RPBE. In rev-vdW-DF2, all of them were too strong. RPBE's error is mostly that of NH₃ and two alkanes, which it binds too weakly or not at all. In rev-vdW-DF2, 7 differences between them of over 0.2 eV (0.61 on average) were 25% off, and 100% had the right sign. So rev-vdW-DF2 missed our pass mark (0.2 eV and 25%, with differences under 50% off and 85% right in sign). Trends between faces are barely tested. No measured case had a halogen, a precursor or a large ligand, or was on Mo or a compound.", "A random 75 early fragments were searched again, about three times as hard and from another seed. In rev-vdW-DF2 that found a state over 0.1 eV lower (3% of a mean formation energy) in 6 of them, by at most 0.8 eV. The larger ones among them had had about 50 to 65 starts on PET-MAD, where later ones have 112."], "first_starts_that_became_something_else_on_PET-MAD": {"BH2* + Cl*": 31}, "adsorption_energy_eV": {"reaction": "BH2Cl(g) → BH2Cl*", "rev-vdW-DF2": -2.55, "r²SCAN+rVV10": -2.81, "optB88-vdW": -2.5, "RPBE": -1.86, "range": "0.95 eV, 39% of their mean size (0.31 eV without RPBE)", "signs": "agree"}, "formation_energy_eV": {"reaction": "BH3(g) + HCl(g) → BH2Cl* + H2(g)", "rev-vdW-DF2": -3.51, "r²SCAN+rVV10": -3.75, "optB88-vdW": -3.45, "RPBE": -2.74, "range": "1.01 eV, 30% of their mean size (0.30 eV without RPBE)", "signs": "agree"}, "desorption": {"about": "Whole, by detailed balance with an ideal gas, assuming that every collision sticks with no barrier, on 15 sites a nm². It may react sooner. The adsorbate's atoms vibrate harmonically on a rigid slab, with imaginary modes and those under 50 cm⁻¹ raised to that, which understates the entropy of what is loosely bound.", "°C": [200, 300, 400], "rev-vdW-DF2_zero_point_change_on_adsorbing_eV": 0.01, "free_energy_of_adsorption_at_10_Pa_eV": {"rev-vdW-DF2": [-1.33, -1.07, -0.82], "r²SCAN+rVV10": [-1.58, -1.32, -1.07], "optB88-vdW": [-1.27, -1.01, -0.76], "RPBE": [-0.63, -0.38, -0.13]}, "log10_rate_constant_per_s": {"rev-vdW-DF2": [-10.1, -5.4, -2.2], "r²SCAN+rVV10": [-12.7, -7.6, -4.1], "optB88-vdW": [-9.4, -4.9, -1.7], "RPBE": [-2.7, 0.7, 3.0], "range": [10.0, 8.3, 7.1], "range_without_RPBE": [3.3, 2.7, 2.4]}}, "in_rev-vdW-DF2": {"bonded": "B to 3 Mo; H to 1 Mo (×2); Cl to 1 Mo", "bonds_to_the_slab_Å": {"B1–Mo(s)": [2.24, 2.57, 2.58], "H2–Mo(s)": [2.1], "H3–Mo(s)": [2.1], "Cl4–Mo(s)": [2.54]}, "own_bonds_Å": {"B1–H2": 1.26, "B1–H3": 1.26, "B1–Cl4": 2.02}, "bader_charge_e": -0.85, "bader_charges_e": {"B1": 0.89, "H2": -0.56, "H3": -0.56, "Cl4": -0.61}, "work_function_eV": {"clean": 4.27, "with_it": 4.45}, "d_band_centre_of_the_bonded_atoms_when_clean_eV": -0.12, "largest_move_of_a_slab_atom_Å": 0.11, "wavenumbers_cm-1": "77 101 171 318 336 465 618 852 858 1163 2081 2102", "poses_and_their_eV_above_it_on_the_structures_mesh": [["B to 3 Mo; H to 1 Mo (×2); Cl to 1 Mo", 0.0], ["B to 3 Mo; H to 1 Mo (×2); Cl to 1 Mo", 0.33]], "structure_Å": "B1 0.00 0.00 1.34; H2 0.37 -1.10 1.82; H3 -1.14 0.20 1.83; Cl4 1.19 1.38 2.21; Mo(s) 0.45 0.50 -0.80; Mo(s) 1.22 -1.89 0.08; Mo(s) -2.04 0.93 0.08; Mo(s) 2.11 2.43 0.09"}, "doubts": ["Some of these results are doubtful; see the notes after them."], "notes_on_the_results": {"doubts": ["In DFT 1 of its 4 starts didn't stay whole, and the lowest of those became BH2* + Cl*, so this minimum may be a high and short-lived one, whose energy is no guide to how strongly the face binds it."]}, "run_times": ["a search for a fragment's poses with the learned potential PET-MAD (88 atoms): 291 s on 16 vCPUs (Intel Xeon).", "relaxations with a learned potential, and not DFT (88 atoms): 14 s on one shared H100.", "rev-vdW-DF2 relaxation of a slab, 5 runs (84 to 88 atoms): 71 to 510 s each on 16 vCPUs (AMD EPYC, Intel Xeon).", "rev-vdW-DF2 single point on a slab, with a search for lower electronic states, 3 runs (84 to 88 atoms): 55 to 929 s each on 16 vCPUs (AMD EPYC, Intel Xeon).", "r²SCAN+rVV10 single point on a slab, with a search for lower electronic states, 2 runs (84 to 88 atoms): 183 to 442 s each on 16 vCPUs (AMD EPYC, Intel Xeon).", "optB88-vdW single point on a slab, with a search for lower electronic states, 2 runs (84 to 88 atoms): 81 to 272 s each on 16 vCPUs (Intel Xeon).", "RPBE single point on a slab, with a search for lower electronic states, 2 runs (84 to 88 atoms): 168 to 364 s each on 16 vCPUs (Intel Xeon).", "rev-vdW-DF2 force constants of an adsorbate by finite differences in the DFT code (88 atoms): 730 s on 16 vCPUs (AMD EPYC)."]}